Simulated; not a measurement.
{"formula": "Bi4GeTe7", "space_group": "P-3m1", "property": "relaxed structure and ground state", "method": {"name": "r²SCAN+D3", "program": "dft", "in_general": "The crystal is relaxed with density functional theory in a plane-wave PAW code, using r²SCAN+D3, with spin. That is r²SCAN, a meta-GGA functional, with the D3(BJ) correction for dispersion forces. DFT starts from a learned potential's guess (PET-MAD or PET-OMat) where that lies near the starting structure, and from the starting structure too where the guess goes far. A few collinear magnetic orders are tried wherever a moment survives, and the relaxation keeps the starting symmetry unless such an order lowers it. All this is at 0 K, for perfectly ordered crystals, without zero-point energy, spin–orbit coupling or a Hubbard U. D3 adds an attraction between pairs of atoms, whose strength goes by their elements and their numbers of neighbours. It is used with Becke–Johnson damping and without its three-body term. D4 has one, but its pair terms differ too, since they depend on charges and have other fitted numbers. In the binding between layers, chains or molecules, that difference outweighed the triples in about half of 38 crystals that we compared. For some elements the pairs' strength can change abruptly with the number of neighbours, which put steps of up to 75 meV per atom in the energies of their measured crystals as we scaled the cells. Such steps turned up with Cr, Mn, Fe, Co, Ni, Ge, Mo, Tc, Ru, Pd, In, Sn, W, Re, Tl and Pb, though seldom with some of them.", "caveats": ["Spin–orbit coupling, which is left out, may narrow or close this gap. In our tests on 266 insulators with bismuth, pooled over methods from PBE and r²SCAN to hybrids and G₀W₀, it took 0.45 eV off the gap in the median, and up to 1.7.", "The real crystal has Ge and Bi partly mixed. This is an ordered model of it."]}, "notes": ["The dispersion term of r²SCAN+D3 can change abruptly with an atom's number of neighbours. As we scaled measured crystals' cells, this put steps of up to 5 meV per atom in the energies of some with Ge. We didn't check this crystal or its elements' references for such a step. One could make its cell and energy wrong."], "values": {"volume_Å3_per_atom": 33.51, "density_g_per_cm3": 7.44, "formation_energy_eV_per_atom": -0.226, "band_gap_eV": 0.82, "least_direct_gap_eV": 0.82, "magnetic_order": "none"}, "structure": {"cell": {"a": 4.359, "c": 24.439}, "sites": [["Bi", "2d", "1/3", "2/3", 0.1523], ["Bi", "2d", "1/3", "2/3", 0.4159], ["Ge", "1a", 0, 0, 0], ["Te", "1b", 0, 0, 0.5], ["Te", "2c", 0, 0, 0.2229], ["Te", "2d", "1/3", "2/3", 0.6547], ["Te", "2d", "1/3", "2/3", 0.9328]], "relaxed_in": "r²SCAN+D3", "starting_structure": "a calculated one from the Materials Project", "before_relaxation": {"space_group": "P-3m1", "cell": {"a": 4.383, "c": 24.914}, "sites": [["Bi", "2d", "1/3", "2/3", 0.1505], ["Bi", "2d", "1/3", "2/3", 0.4173], ["Ge", "1a", 0, 0, 0], ["Te", "1b", 0, 0, 0.5], ["Te", "2c", 0, 0, 0.2199], ["Te", "2d", "1/3", "2/3", 0.652], ["Te", "2d", "1/3", "2/3", 0.9335]]}}, "notes_on_the_results": {"notes": ["Relaxed Bi₄GeTe₇: space group P-3m1, 12 atoms in the primitive cell, 33.51 Å³ per atom, 7.44 g/cm³", "Neighbours: Bi1 and Bi2 have 6 Te at 3.05 to 3.27 Å [BiTe₆ octahedron, angles 84 to 92°]. Ge has 6 Te at 3.00 Å [GeTe₆ octahedron]. Te1 has 6 Bi at 3.25 Å. Te2 and Te3 have 3 Bi at 3.05 Å. Te4 has 3 Ge at 3.00 Å and 3 Bi at 3.27 Å.", "The strongest bonds, judged by their lengths, form layers, and the shortest contact between those is Te–Te at 3.91 Å.", "Formation energy: −0.226 eV per atom, from rhombohedral Bi (space group R-3m), Ge (space group Fd-3m) and trigonal Te (space group P3_121).", "Magnetism: no moments survive from a start with parallel spins.", "Band gap (r²SCAN+D3): 0.82 eV, direct, at A. Spin–orbit coupling, which is left out, may narrow or close this gap. In our tests on 266 insulators with bismuth, pooled over methods from PBE and r²SCAN to hybrids and G₀W₀, it took 0.45 eV off the gap in the median, and up to 1.7."]}, "run_times": {"this_calculation": ["r²SCAN+D3 single point (12 atoms, 27 k-points, spin-polarised): 12 s on 4 vCPUs (AMD EPYC).", "r²SCAN+D3 relaxation (12 atoms, 27 k-points, 6 steps): 16 s on 4 vCPUs (AMD EPYC).", "r²SCAN+D3 relaxation, 2 runs (12 atoms): 7 s (144 k-points, 4 steps) and 9 s (98 k-points, 7 steps) on 16 vCPUs (AMD EPYC).", "r²SCAN+D3 single point with band energies (12 atoms, 98 k-points, bands at 39 k-points): 7 s on 16 vCPUs (AMD EPYC).", "r²SCAN+D3 single point with band energies (12 atoms, 98 k-points, bands at 3 k-points): 11 s on 4 vCPUs (AMD EPYC).", "s-dftd3, D3 dispersion energies at several volumes (12 atoms): 1 s on 4 vCPUs (AMD EPYC).", "Together these used 8.8 vCPU-minutes."]}}